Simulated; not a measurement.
{"formula": "CaAl2O4", "space_group": "P2_1/m", "property": "electronic permittivity and Born charges", "method": {"name": "HSE06 perturbation theory, with the ions held, on the structure from r²SCAN", "program": "dft", "known_error": "In our tests of HSE06 on 19 crystals without moments, the electronic permittivity was typically 2% from the measured one, and at worst 35% too low."}, "notes": ["The indices and the reflectance, at normal incidence, hold well below the gap and above the vibrations, and the polarisability is by Clausius and Mossotti's relation. A single permittivity is a mean over directions, and the single index and the reflectance follow from the mean electronic permittivity. The principal indices are listed lowest first, and the birefringence is their spread.", "Tensors have x along a and y in the plane of a and b, and a Born tensor is that of the atom at its site's listed position, with a row for each direction of the field. An element's sites are numbered in the structure's order.", "The structure's stability wasn't tested in HSE06.", "The remaining notes are on the crystal's structure and ground state.", "The gap in r²SCAN is typically 20 to 30% too narrow, by our tests."], "structure": {"cell": {"a": 5.559, "b": 3.761, "c": 7.052, "beta": 101.4}, "sites": [["Ca", "2e", 0.2313, 0.25, 0.4282], ["Al", "2e", 0.3464, 0.25, 0.8712], ["Al", "2e", 0.8442, 0.25, 0.8877], ["O", "2e", 0.0424, 0.25, 0.6969], ["O", "2e", 0.1433, 0.25, 0.0746], ["O", "2e", 0.5568, 0.25, 0.6934], ["O", "2e", 0.6421, 0.25, 0.0715]], "relaxed_in": "r²SCAN", "starting_structure": "a calculated one from the Materials Project"}, "values": {"electronic_permittivity": 3.01, "refractive_index": 1.73, "principal_refractive_indices": [1.728, 1.733, 1.743], "birefringence": 0.015, "reflectance_below_the_gap": 0.072, "electronic_polarisability_Å3_per_formula_unit": 6.92, "electronic_permittivity_tensor": [[3.0, 0, 0], [0, 2.99, 0], [0, 0, 3.04]], "born_charges_e": [{"site": "Ca", "mean": 2.34, "tensor": [[2.21, 0, 0.01], [0, 2.2, 0], [0.01, 0, 2.6]]}, {"site": "Al1", "mean": 2.9, "tensor": [[3.11, 0, -0.01], [0, 2.86, 0], [-0.06, 0, 2.71]]}, {"site": "Al2", "mean": 2.85, "tensor": [[2.95, 0, 0.01], [0, 2.92, 0], [0.06, 0, 2.69]]}, {"site": "O1", "mean": -2.03, "tensor": [[-2.27, 0, 0.09], [0, -1.65, 0], [0.08, 0, -2.18]]}, {"site": "O2", "mean": -2.05, "tensor": [[-1.84, 0, 0.01], [0, -2.36, 0], [-0.03, 0, -1.97]]}, {"site": "O3", "mean": -2.02, "tensor": [[-2.26, 0, -0.1], [0, -1.64, 0], [-0.08, 0, -2.17]]}, {"site": "O4", "mean": -1.98, "tensor": [[-1.91, 0, -0.01], [0, -2.33, 0], [0.03, 0, -1.68]]}]}, "measured": ["Measured on CaAl2O4 (P21/c): refractive index 1.643 (at 589 nm, single value).", "Measured on CaAl2O4 (P21/c): refractive index 1.643 (at 589 nm).", "Measured on CaAl2O4 (P21/c): size of the birefringence 0.02 (single crystal, at 589 nm)."], "ground_state": {"method": "r²SCAN", "program": "dft", "energy_above_hull_meV_per_atom": 0, "magnetic_order": "none"}, "run_times": {"this_property": ["HSE06 single point (14 atoms, 18 k-points): 26 s on 16 vCPUs (Intel Xeon).", "HSE06 DFPT permittivity and Born charges with their ground state (14 atoms, 18 k-points, 4×4×4 k-mesh for the field's response in a reduced basis, 48-point k-mesh for the exact exchange in that response): 26 min on 32 vCPUs (AMD EPYC).", "Together these used 14 vCPU-hours."]}}